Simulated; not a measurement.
{"material": "Fm-3m ZrN(100) on Pm-3m YAg(100)", "family": "joints between two conductors", "design": {"substrate": "YAg", "film": "ZrN", "fit": 1}, "method": "One abrupt interface between two stoichiometric slabs in vacuum, at 0 K, with the film strained to the substrate. Indices are on the axes of each space group's standard setting. Each crystal was relaxed beforehand in r²SCAN+rVV10 in VASP. The learned potential PET-MAD ranked its faces and endings, and with D3 chose the arrangement, and but for magnetic metals and some other magnets set the film's thinning and inner displacements and each slab's far face, which DFT holds as they are. On earlier builds of our DFT code (PAW, 480 eV, dipole correction), r²SCAN+rVV10 first relaxed up to 6 Å on each side of the interface, and the same atoms of each slab alone, for up to three pairs of endings. The values are those of the pair with the highest work of separation less the cost of its two cuts, which is the potential's less what the bare slabs gain in DFT.", "check_against_measurements": {"summary": "The works were compared with published values for 30 pairs. The 6 pairs of solid elements, whose values rest on estimated surface energies, were 0.27 J/m² off (root mean square), but the 24 of a metal on a carbide, nitride or boride, mostly measured as liquid drops and then raised by 28% (the median by which the solid metals' calculated surface energies exceed their liquids' measured surface tensions), were 1.3 J/m² too high on average, and their differences hardly beat predicting none (1.15 against 1.26 J/m²). The work functions of 41 faces, nearly all of elements, were 0.31 eV off, and 0.11 eV too low on average. Works between other compounds, and the distance, are unchecked. About a fifth of the library was added after this comparison: most of its magnets, ordered alloys and semimetals, every crystal of over 24 atoms, and those with Pr, Nd or a noble gas.", "properties": {"work of separation": {"bar": "missed, with an error in a change of 1.18 J/m², against a bar of 0.45 and 1.44 for predicting no change", "least_change_taken_as_resolved": "1.45 J/m²"}, "contact potential": {"bar": "missed, with an error in a change of 0.41 eV, against a bar of 0.30 and 0.82 for predicting no change", "least_change_taken_as_resolved": "0.45 eV"}}}, "warnings": ["Nothing tests how far the two crystals would react in time, or whether this interface could be grown. Other faces, endings or oxygen contents can give very different values."], "caution": "Some of these results are doubtful; see the notes after them.", "substrate": {"formula": "YAg", "space_group": "Pm-3m", "lattice_lengths_A": [3.61, 3.61, 3.61], "face": "(100)", "cells_in_the_ending": 1, "outer_planes_before_relaxing": "Y, Ag at 1.8 Å", "on_the_relaxed_bare_face": "each element's outermost atom lies at a depth of 0.0 Å for Y and 1.6 Å for Ag", "bare_work_function_eV": 3.32}, "film": {"formula": "ZrN", "space_group": "Fm-3m", "lattice_lengths_A": [4.58, 4.58, 4.58], "face": "(100)", "cells_in_the_ending": 1, "outer_planes_before_relaxing": "ZrN, ZrN at 2.3 Å", "on_the_relaxed_bare_face": "each element's outermost atom lies at a depth of 0.0 Å for N and 0.1 Å for Zr", "note": "The lattice lengths are the unstrained crystal's, and the bare levels the strained film's.", "bare_work_function_eV": 2.12}, "fit": "5 cells of ZrN(100) on 4 of YAg(100), with [031] along [010], in 52.1 Å² and 92 atoms; the film is strained by −0.3% and −0.3% in the plane and +0.3% along its normal", "values": {"work_of_separation_J_per_m2": 2.05, "shortest_distance_across_A": 2.55, "contact_potential_eV": -1.21}, "standard_errors": {}, "definitions": {"work_of_separation_J_per_m2": "The energy to part the interface into two relaxed slabs, with the film still strained.", "shortest_distance_across_A": "The shortest distance between an atom of the substrate and one of the film.", "contact_potential_eV": "The film's work function less the substrate's, on the bare faces that join."}, "search": ["the learned potential PET-MAD, with D3's dispersion, relaxed 32 placings of 2 pairs of endings, and has a work of separation of 2.19 J/m² for this one", "YAg ends, before relaxing and in one cell of its face, in Y, Ag at 1.8 Å", "ZrN ends, before relaxing and in one cell of its face, in ZrN, ZrN at 2.3 Å"], "other_endings": ["in the same DFT with YAg ending in Ag, Y at 1.8 Å, which ranks 0.40 J/m² behind: contact potential −1.90 eV and work of separation 1.65 J/m², with a bare work function of 4.02 eV for YAg and N–Ag nearest across (its joined cell's furthest atom, of Y, moved 0.72 Å)"], "bonding": "shortest distance across 2.55 Å (N–Y, the film's atom first); contacts within 1.17 times their covalent radii and 0.7 Å of both atoms' shortest: N–Y 7.7 per nm² at 2.55–2.56 Å, Zr–Y 7.7 per nm² at 3.25–3.26 Å", "structure": {"cell_A": [[7.22, 0.0, 0.0], [0.0, 7.22, 0.0], [0.0, 0.0, 40.32]], "symbols": "Ag Y Ag Y Ag Y Ag Y Ag Y Ag Y Ag Y Ag Y Ag Y Ag Y Ag Y Ag Y Ag Y Ag Y Ag Y Ag Y Zr N Zr N Zr N Zr N Zr N Zr N Zr N Zr N Zr N Zr N Zr N Zr N Zr N Zr N Zr N Zr N Zr N Zr N Zr N Zr N Zr N Zr N Zr N Zr N Zr N Zr N Zr N Zr N Zr N Zr N", "substrate_atoms": 32, "positions_from_the_learned_potential_A": [[1.81, 1.81, 6.75], [7.22, 7.22, 8.46], [1.81, 1.81, 10.29], [0.0, 0.0, 12.07], [1.8, 1.8, 13.88], [7.22, 0.01, 15.69], [1.8, 1.81, 17.14], [6.75, 6.54, 19.48], [1.81, 5.42, 6.75], [7.22, 3.61, 8.46], [1.81, 5.42, 10.29], [0.0, 3.61, 12.07], [1.8, 5.42, 13.88], [7.22, 3.61, 15.69], [1.8, 5.42, 17.6], [0.67, 3.16, 19.48], [5.42, 1.81, 6.75], [3.61, 7.22, 8.46], [5.42, 1.81, 10.29], [3.61, 0.0, 12.07], [5.42, 1.8, 13.88], [3.61, 7.22, 15.69], [5.42, 1.81, 17.62], [2.91, 0.46, 19.48], [5.42, 5.42, 6.75], [3.61, 3.61, 8.46], [5.42, 5.42, 10.29], [3.61, 3.61, 12.07], [5.42, 5.42, 13.88], [3.61, 3.6, 15.69], [5.42, 5.41, 17.14], [4.05, 4.3, 19.48], [3.96, 4.69, 33.36], [6.12, 3.97, 33.57], [4.68, 6.86, 31.18], [3.96, 4.69, 31.21], [3.96, 4.69, 28.9], [1.79, 5.41, 28.9], [4.68, 6.86, 26.6], [3.96, 4.69, 26.6], [3.94, 4.68, 24.29], [4.68, 6.85, 24.31], [4.69, 6.85, 22.08], [3.95, 4.65, 21.96], [5.4, 1.8, 33.36], [0.35, 1.08, 33.57], [6.12, 3.97, 31.18], [5.4, 1.8, 31.21], [5.4, 1.8, 28.9], [3.23, 2.53, 28.9], [6.12, 3.97, 26.6], [5.4, 1.8, 26.6], [5.4, 1.8, 24.34], [6.12, 3.98, 24.31], [6.11, 3.98, 22.08], [5.4, 1.8, 22.04], [1.07, 3.25, 33.36], [3.24, 2.53, 33.57], [1.79, 5.41, 31.18], [1.07, 3.25, 31.21], [1.07, 3.25, 28.9], [6.12, 3.97, 28.9], [1.79, 5.41, 26.6], [1.07, 3.25, 26.6], [1.06, 3.26, 24.29], [1.79, 5.41, 24.26], [1.79, 5.42, 21.95], [1.03, 3.25, 21.96], [2.51, 0.36, 33.36], [4.68, 6.86, 33.57], [3.23, 2.52, 31.18], [2.51, 0.36, 31.21], [2.51, 0.36, 28.9], [0.35, 1.08, 28.9], [3.23, 2.53, 26.6], [2.51, 0.36, 26.6], [2.52, 0.35, 24.29], [3.22, 2.52, 24.31], [3.22, 2.51, 22.08], [2.56, 0.36, 21.96], [6.84, 6.14, 33.36], [1.79, 5.42, 33.57], [0.35, 1.08, 31.18], [6.84, 6.14, 31.21], [6.84, 6.14, 28.9], [4.68, 6.86, 28.9], [0.35, 1.08, 26.6], [6.84, 6.14, 26.6], [6.86, 6.15, 24.29], [0.35, 1.09, 24.31], [0.36, 1.1, 22.08], [6.85, 6.18, 21.96]], "relaxed_positions_A": [[1.81, 1.81, 6.75], [7.22, 7.22, 8.46], [1.81, 1.81, 10.29], [0.0, 0.0, 12.07], [1.8, 1.8, 13.88], [7.23, 0.02, 15.66], [1.81, 1.81, 17.09], [6.78, 6.53, 19.42], [1.81, 5.42, 6.75], [7.22, 3.61, 8.46], [1.81, 5.42, 10.29], [0.0, 3.61, 12.07], [1.8, 5.42, 13.88], [7.2, 3.62, 15.66], [1.79, 5.41, 17.53], [0.67, 3.19, 19.41], [5.42, 1.81, 6.75], [3.61, 7.22, 8.46], [5.42, 1.81, 10.29], [3.61, 0.0, 12.07], [5.42, 1.8, 13.88], [3.63, 7.21, 15.67], [5.41, 1.81, 17.58], [2.91, 0.42, 19.42], [5.42, 5.42, 6.75], [3.61, 3.61, 8.46], [5.42, 5.42, 10.29], [3.61, 3.61, 12.07], [5.42, 5.42, 13.88], [3.6, 3.59, 15.66], [5.42, 5.4, 17.09], [4.02, 4.3, 19.41], [3.96, 4.69, 33.33], [6.12, 3.97, 33.54], [4.68, 6.86, 31.15], [3.96, 4.69, 31.18], [3.96, 4.69, 28.87], [1.79, 5.42, 28.87], [4.68, 6.86, 26.57], [3.96, 4.69, 26.57], [3.95, 4.69, 24.25], [4.68, 6.85, 24.26], [4.69, 6.85, 22.02], [3.96, 4.65, 21.95], [5.4, 1.81, 33.33], [0.35, 1.08, 33.54], [6.12, 3.97, 31.15], [5.4, 1.8, 31.18], [5.4, 1.81, 28.87], [3.23, 2.53, 28.87], [6.12, 3.97, 26.57], [5.4, 1.81, 26.57], [5.4, 1.81, 24.3], [6.12, 3.98, 24.26], [6.11, 3.98, 22.02], [5.4, 1.81, 22.03], [1.07, 3.25, 33.33], [3.24, 2.53, 33.54], [1.79, 5.41, 31.15], [1.07, 3.25, 31.18], [1.07, 3.25, 28.87], [6.12, 3.97, 28.87], [1.79, 5.42, 26.57], [1.07, 3.25, 26.57], [1.07, 3.26, 24.25], [1.79, 5.42, 24.23], [1.79, 5.42, 21.93], [1.02, 3.25, 21.95], [2.51, 0.36, 33.33], [4.68, 6.86, 33.54], [3.23, 2.53, 31.15], [2.51, 0.36, 31.18], [2.51, 0.36, 28.87], [0.35, 1.08, 28.87], [3.23, 2.53, 26.57], [2.51, 0.36, 26.57], [2.52, 0.35, 24.25], [3.23, 2.53, 24.26], [3.23, 2.52, 22.02], [2.56, 0.36, 21.95], [6.84, 6.14, 33.33], [1.79, 5.42, 33.54], [0.35, 1.08, 31.15], [6.85, 6.14, 31.18], [6.84, 6.14, 28.87], [4.68, 6.86, 28.87], [0.35, 1.08, 26.57], [6.84, 6.14, 26.57], [6.85, 6.14, 24.25], [0.35, 1.09, 24.26], [0.35, 1.1, 22.02], [6.84, 6.18, 21.95]], "largest_force_eV_per_A": 0.073}, "notes_on_the_results": {"warnings": [""]}, "run_times": ["structure search with the learned potential PET-MAD and D3 (92 atoms): 178 s on 16 vCPUs (AMD EPYC).", "r²SCAN+rVV10 relaxation of a slab in our DFT code, 3 runs (60 to 92 atoms): 40 to 133 s each on 16 vCPUs (AMD EPYC, Intel Xeon).", "r²SCAN+rVV10 single point of a slab in our DFT code, 5 runs (32 to 92 atoms): 21 to 309 s each on 16 vCPUs (AMD EPYC, Intel Xeon).", "r²SCAN+rVV10 relaxation of a slab in our DFT code, 2 runs (32 atoms): 62 to 85 s each on 16 vCPUs (AMD EPYC).", "r²SCAN+rVV10 single point of a slab in our DFT code, 3 runs (60 to 92 atoms): 104 to 398 s each on 16 vCPUs (Intel Xeon).", "r²SCAN+rVV10 single point of a slab in our DFT code, 4 runs (32 atoms): 166 to 211 s each on 8 vCPUs (Intel Xeon).", "r²SCAN+rVV10 relaxation of a slab in our DFT code, 2 runs (32 atoms): 80 to 193 s each on 8 vCPUs (Intel Xeon)."]}